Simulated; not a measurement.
{"formula": "CuAsS", "space_group": "Pnma", "property": "surface energy and work function", "of": {"face": "(1 0 0)", "termination": "CuS, with As at 1.79 Å beneath it as cut"}, "method": {"name": "r²SCAN on a slab", "program": "dft", "known_error": "In our r²SCAN tests, work functions were 0.2 eV too low on average and up to 0.7 (37 faces of 16 crystals), and five elements' mean surface energies within 21% of measurement; compounds' are untested."}, "notes": ["The surface stress is rough: in our test on one face of a metal, it went from 0.8 to 1.9 N/m with the mesh and the thickness.", "The cut breaks 9.8 Cu–S (2.28 Å) bonds per nm², for the two new faces together.", "The slab is bare and stoichiometric. A learned potential (PET-OMat) chose its cut and starting positions, from which r²SCAN relaxed it. A reconstruction may have been missed, and no other thickness was tried.", "The remaining notes are on the crystal's structure and ground state.", "r²SCAN puts Cu's and Ag's filled d levels too high, so such a compound's gap is typically 0.6 to 1.1 eV too narrow, and can close."], "caution": "Some of these results are doubtful; see the notes after them.", "structure": {"cell": {"a": 11.339, "b": 3.77, "c": 5.41}, "sites": [["Cu", "4c", 0.1741, 0.25, 0.0671], ["As", "4c", 0.0134, 0.25, 0.3486], ["S", "4c", 0.3317, 0.25, 0.3272]], "relaxed_in": "r²SCAN", "starting_structure": "a measured one from the Crystallography Open Database", "slab": {"atoms": 12, "thickness_A": 11.3, "surface_cell": {"a": 3.77, "b": 5.41, "gamma": 90.0}}}, "values": {"surface_energy_J_per_m2": 0.46, "work_function_eV": null, "tensile_surface_stress_averaged_over_directions_N_per_m": -0.5, "outer_atoms_move_out_from_slab_middle_A": {"S": 0.05, "Cu": -0.42}}, "ground_state": {"method": "r²SCAN", "program": "dft", "energy_above_hull_meV_per_atom": 0, "magnetic_order": "none"}, "notes_on_the_results": {"notes": ["The crystal has next to no gap, but the slab has one of 0.32 eV, and its Fermi level is taken at the middle of that. So its levels are unreliable, and aren't given as values."]}, "run_times": {"this_property": ["The learned potential PET-OMat, first guess at the structure, which DFT may not use (12 atoms): 10 s on 4 vCPUs (AMD EPYC).", "The learned potential PET-OMat, screening and relaxations of candidate slabs, 3 runs (at most 112 atoms): from 57 s (1 face) to 3.9 min (13 faces) on 16 vCPUs, summing to 6.2 min.", "r²SCAN relaxation in a fixed cell, 3 runs (cell with vacuum): from 65 s (12 atoms, 70 k-points, 4 steps) to 19 min (72 atoms, 15 k-points, 6 steps) on 16 vCPUs (AMD EPYC), summing to 24 min.", "r²SCAN single point (12 atoms, 150 k-points, cell with vacuum): 64 s on 4 vCPUs (AMD EPYC).", "r²SCAN single point, 5 runs: from 20 s (12 atoms, 900 k-points) to 45 min (72 atoms, 32 k-points, cell with vacuum) on 16 vCPUs, summing to 49 min.", "r²SCAN single point with band energies, 2 runs (cell with vacuum): 32 s (12 atoms, 150 k-points, bands at 33 k-points) and 97 s (24 atoms, 75 k-points, bands at 21 k-points) on 16 vCPUs (AMD EPYC).", "Together these used 22 vCPU-hours.", "These runs were for 3 cuts of its faces together."]}}